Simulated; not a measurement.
{"material": "amorphous Zn₇₉Ga₁₃In₈ oxide", "nominal_atomic_percent": {"Ga": 6.18, "In": 3.8, "O": 52.49, "Zn": 37.53}, "how_its_cells_were_made": "The learned potential PET-MAD-S 1.6 cooled 6 melts of about 100 atoms (starting temperature 2200 to 2700 K) at 49 to 59 K/ps, with its pressure corrected to DFT's, to 45% of their starting temperature, and then to 300 K in a few ps. VASP, in r²SCAN+rVV10 without spin, then relaxed each glass's atoms and volume at 0 K. Springs kept the hot anions from pairing. So fast a quench leaves more disorder than a real glass has, and the composition may really crystallise or unmix.", "cells": 6, "density": {"method": "The volume that VASP's r²SCAN+rVV10 gave after the learned potential's quench.", "known_error": "It was 4% from the measured density (root mean square) in 45 oxide glasses and dense films.", "g_per_cm3": 5.56}, "thermal_conductivity": {"method": "Calculated by the harmonic theory of Allen and Feldman, in r²SCAN+rVV10 without spin, by our plane-wave PAW DFT code. That relaxed each cell's atoms again at its volume, to 0.003 eV/Å, and found its force constants by perturbation theory, at 500 eV and Γ. They were interpolated to 4×4×4 wavevectors, with the long-ranged forces of the Born charges. A mode's diffusivity sums its couplings to the others by the heat flux, and we gave that sum's delta function a Gaussian's standard deviation of 0.9 to 0.96 meV, which is four spacings of the lower half of the modes. The modes have Bose–Einstein statistics, and the structure is frozen at every temperature. Anharmonicity, the long free paths of sound waves, any electrons' heat and a film's interfaces are left out.", "known_error": "It usually reads low, and it failed its check on films. For about 55 bulk oxide glasses at room temperature, it gave a median 0.8 of the measured value, and 0.65 to 1.1 for eight in ten. About a quarter of those were measured as diffusivities, which we multiplied by our own heat capacities. For 19 oxide and nitride films the median was 0.8 too, but that range was 0.5 to 1.6, and it predicted the changes between one laboratory's films no better than assuming none. In–Zn and In–Ga–Zn oxides read 0.45 to 0.75, and no oxide of Hf or Zr could be checked. Other temperatures are nearly unchecked, and the cold values can be much lower still, as Si₃N₄'s was at 100 K.", "numerical_tests": "In tests on three to fourteen oxide cells each, other k-points, a higher cutoff or HSE06 moved the value at 300 K by under 2%. Twice the atoms moved Al₂O₃'s by 2%, and SiO₂'s by −1 ± 8%. VASP's force constants, with our own sum, agreed within 3% in two cells.", "cautions": ["Some of these results are doubtful; see the notes after them."], "at_300_k_w_per_m_k": 0.76, "its_standard_error_over_the_cells": 0.01, "by_cell_at_300_k_w_per_m_k": {"1": 0.715, "2": 0.743, "3": 0.768, "4": 0.742, "5": 0.788, "6": 0.806}, "thermal_diffusivity_at_300_k_mm2_per_s": 0.286, "by_temperature_w_per_m_k": {"100 K": 0.468, "150 K": 0.591, "200 K": 0.671, "250 K": 0.724, "300 K": 0.76, "400 K": 0.803, "500 K": 0.826, "600 K": 0.84}, "notes_on_the_results": {"cautions": ["In cell 3, the Bragg reflections are near or over our limit for a glass, so there may be some crystalline order."]}}, "minimum_thermal_conductivity": {"method": "Cahill and Pohl's formula, for comparison, with the speeds of sound from Voigt's averages of VASP's r²SCAN+rVV10 elastic constants. For those a learned potential proposed how the ions follow a strain.", "known_error": "For about 75 oxides and nitrides, the value at 300 K was a median 1.0 times the measured one, and 0.7 to 1.6 for eight in ten. Such cells' Young's moduli average about a fifth under the measured ones, so the speeds are probably a tenth low.", "longitudinal_and_transverse_speeds_km_per_s": [5.08, 2.44], "at_300_k_w_per_m_k": 0.92, "at_high_temperature_w_per_m_k": 1.0}, "thermodynamics": {"method": "Our harmonic sums over the same r²SCAN+rVV10 modes of our DFT code, at constant volume.", "known_error": "They weren't checked against measurements. They leave out anharmonicity, expansion, the glass transition and the configurational entropy.", "heat_capacity_j_per_g_k": {"100 K": 0.228, "150 K": 0.322, "200 K": 0.392, "250 K": 0.443, "300 K": 0.479, "400 K": 0.523, "500 K": 0.548, "600 K": 0.562}, "vibrational_entropy_at_300_k_j_per_k_and_mole_of_atoms": 23.2, "zero_point_energy_mev_per_atom": 59.3}, "vibrations": {"method": "Our sums over the same harmonic r²SCAN+rVV10 modes and Allen–Feldman diffusivities of our DFT code, with the cells pooled. A participation ratio is 1 where all atoms share a mode's energy equally.", "known_error": "They weren't checked against measurements. In four cells of various glasses, VASP's wavenumbers agreed within about 5 cm⁻¹ (root mean square). So small a cell describes the lowest band poorly, and overstates a localised mode's participation ratio.", "columns": ["per cent of the modes", "their mean diffusivity in mm²/s", "per cent of the conductivity at 300 K", "their mean participation ratio at Γ", "per cent of the infrared intensity at Γ, by the Born charges of every cell"], "by_wavenumber_per_cm": {"0 to 50": [2.0, 0.821, 7.1, 0.2, 0.3], "50 to 100": [11.3, 0.419, 20.5, 0.32, 1.2], "100 to 150": [14.4, 0.378, 23.2, 0.35, 1.9], "150 to 200": [9.4, 0.355, 13.9, 0.38, 2.4], "200 to 250": [8.3, 0.27, 9.0, 0.39, 3.6], "250 to 300": [6.5, 0.169, 4.2, 0.33, 5.7], "300 to 350": [6.2, 0.146, 3.3, 0.26, 13.3], "350 to 400": [6.1, 0.18, 3.7, 0.23, 18.7], "400 to 450": [6.1, 0.197, 3.8, 0.22, 17.5], "450 to 500": [6.4, 0.199, 3.7, 0.23, 11.6], "500 to 550": [6.6, 0.191, 3.3, 0.22, 9.0], "550 to 600": [6.3, 0.171, 2.6, 0.19, 6.3], "600 to 650": [5.2, 0.119, 1.3, 0.14, 4.0], "650 to 700": [3.0, 0.071, 0.4, 0.08, 2.4], "700 to 750": [1.8, 0.037, 0.1, 0.04, 1.7], "750 to 800": [0.3, 0.011, 0.0, 0.02, 0.5], "800 to 850": [0.1, 0.004, 0.0, null, 0.0]}}, "dielectric_response": {"method": "Perturbation theory in r²SCAN+rVV10 by our DFT code, on a shifted 2×2×2 mesh, with the ions' part from the harmonic modes at Γ. One soft mode can dominate that part in a cell, so these are medians over every cell.", "known_error": "These weren't themselves checked against measurements. In 356 oxide cells both constants were a median 2% above those of a method in VASP, whose static constant erred by about 25% against measured oxides. That one was 1.6 to 1.8 times too high for five of nine films with much La or Zr, and only 0.4 to 0.6 of the four highest measured constants, those of Nb₂O₅, SrTa₂O₆, LaLuO₃ and a bismuth borate.", "electronic_dielectric_constant": 4.18, "static_dielectric_constant": 12.9, "mean_born_charges_e": {"Ga": 2.84, "In": 3.09, "O": -2.05, "Zn": 2.09}}, "run_times": ["r²SCAN+rVV10 relaxation, perturbation theory with a field and Allen–Feldman sums in our DFT code, 6 runs (99 to 101 atoms): 590 to 752 s each on 16 vCPUs (AMD EPYC)."]}